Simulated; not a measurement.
{"formula": "CrMoO4", "space_group": "I4_1md", "property": "electric field gradients and quadrupole couplings", "method": {"name": "r²SCAN+U (U = 1 eV on Cr and 2.7 eV on Mo)", "program": "dft", "known_error": "In our tests on 74 crystals, none a known magnet or with a U, 83 quadrupole couplings lay typically 10% from the measured ones, but small ones can be far off, and in four salts with nearly degenerate d orbitals Fe's Mössbauer splittings were mostly 1.6 to 3 times too large."}, "notes": ["The gradients are for atoms at rest. Vzz is the tensor's principal value of largest size. A coupling is the size of eQVzz/h, for the isotope's tabulated quadrupole moment Q (Stone, IAEA, INDC(NDS)-0833, 2021). A site's number counts its element's sites in the structure's order.", "The gradients are those of the magnetic state, whose order, uneven filling of the orbitals or slight distortion can give a site a gradient or an asymmetry that the structure's symmetry forbids. Where it makes a site's atoms differ, the largest is given. An NQR line leaves out the hyperfine field of that order, which would split it.", "The remaining notes are on the crystal's structure and ground state.", "The gap in r²SCAN+U may be too narrow, but a U on Mo or W can also open a gap in a crystal that is really a metal.", "r²SCAN+U can choose the wrong magnetic order, or give one to a crystal that really has none."], "caution": "The crystal's structure or ground state is in some doubt; see the notes after the results.", "structure": {"cell": {"a": 6.424, "c": 6.166}, "sites": [["Cr", "4a", 0, 0, 0], ["Mo", "4a", 0, 0, 0.485], ["O", "8b", 0, 0.193, 0.2477], ["O", "8b", 0, 0.2039, 0.7603]], "relaxed_in": "r²SCAN+U (U = 1 eV on Cr and 2.7 eV on Mo)", "starting_structure": "a calculated one from the Alexandria database"}, "values": {"sites": {"Cr": {"Vzz_1e21_V_per_m2": 1.45, "asymmetry": 0.27, "isotope": "53Cr", "quadrupole_coupling_size_MHz": 5.26, "highest_NQR_line_MHz": 2.66}, "Mo": {"Vzz_1e21_V_per_m2": 5.22, "asymmetry": 0.33, "isotope": "95Mo", "quadrupole_coupling_size_MHz": 2.78, "highest_NQR_line_MHz": 0.816}, "O1": {"Vzz_1e21_V_per_m2": -3.25, "asymmetry": 0.71, "Vzz_axis": "at right angles to c", "isotope": "17O", "quadrupole_coupling_size_MHz": 2.01, "highest_NQR_line_MHz": 0.558}, "O2": {"Vzz_1e21_V_per_m2": -2.96, "asymmetry": 0.49, "Vzz_axis": "at right angles to c", "isotope": "17O", "quadrupole_coupling_size_MHz": 1.83, "highest_NQR_line_MHz": 0.526}}}, "ground_state": {"method": "r²SCAN+U", "program": "dft", "energy_above_hull_meV_per_atom": 0, "magnetic_order": "ferromagnetic"}, "notes_on_the_results": {"notes": ["By Löwdin's projections, O1's p orbital along the axis of Vzz holds 1.69 electrons, and the two across it 1.62 each on average; O2's p orbital along the axis of Vzz holds 1.69 electrons, and the two across it 1.63 each on average. These counts move charge from anions to cations, so they compare only between sites with like neighbours, and to about 0.03 electron. In our tests an imbalance of under 0.2 electron followed the gradient poorly.", "The remaining notes are on the crystal's structure and ground state.", "The electrons with a U may settle in several states, and this is the lowest that a search found in this cell."]}, "run_times": {"this_property": ["r²SCAN+U single point with electric field gradients (12 atoms, 7×7×7 k-mesh, spin-polarised): 44 s on 4 vCPUs (AMD EPYC).", "r²SCAN+U single point (12 atoms, 7×7×7 k-mesh, spin-polarised): 49 s on 4 vCPUs (AMD EPYC).", "Together these used 6.2 vCPU-minutes."]}}